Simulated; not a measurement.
{"formula": "Pd5Cu2Bi", "space_group": "I4/mmm", "property": "electric field gradients and quadrupole couplings", "method": {"name": "r²SCAN", "program": "our DFT code", "known_error": "In our tests on 74 crystals, 83 quadrupole couplings of various elements lay typically 10% from the measured ones, and within 25% four times in five, though small ones can be far off."}, "notes": ["The gradients are for atoms at rest. Vzz is the tensor's principal value of largest size. A coupling is the size of eQVzz/h, for the isotope's tabulated quadrupole moment Q (Stone, IAEA, INDC(NDS)-0833, 2021, and for Bi arXiv:2503.19488). A site's number counts its element's sites in the structure's order. The gradients are calculated with harder PAW data than usual, which can change the gradients at elements other than Bi by about a tenth.", "Spin–orbit coupling is left out, which can move the gradients at and beside Bi. In our tests it moved some heavy elements' by next to nothing, and Bi's in Bi₂Se₃ by over half."], "caution": "Some of these results are doubtful; see the notes after them.", "structure": {"cell": {"a": 4.104, "c": 14.396}, "sites": [["Pd", "2a", 0, 0, 0], ["Pd", "8g", 0, 0.5, 0.1399], ["Cu", "4e", 0, 0, 0.2486], ["Bi", "2b", 0, 0, 0.5]], "relaxed_in": "r²SCAN", "starting_structure": "a guess, made by putting other elements into another crystal's structure, and relaxing or resizing it with learned potentials"}, "values": {"sites": {"Pd1": {"Vzz_1e21_V_per_m2": -8.44, "asymmetry": 0.0, "isotope": "105Pd", "quadrupole_coupling_size_MHz": 135, "highest_NQR_line_MHz": 40.4}, "Pd2": {"Vzz_1e21_V_per_m2": -5.19, "asymmetry": 0.04, "isotope": "105Pd", "quadrupole_coupling_size_MHz": 82.8, "highest_NQR_line_MHz": 24.8}, "Cu": {"Vzz_1e21_V_per_m2": 0.48, "asymmetry": 0.0, "isotope": "63Cu", "quadrupole_coupling_size_MHz": 2.57, "highest_NQR_line_MHz": 1.29}, "Bi": {"Vzz_1e21_V_per_m2": -5.72, "asymmetry": 0.0, "Vzz_axis": "along c", "isotope": "209Bi", "quadrupole_coupling_size_MHz": 58.4, "highest_NQR_line_MHz": 9.73}}}, "ground_state": {"method": "r²SCAN", "program": "our DFT code", "energy_above_hull_meV_per_atom": 0, "magnetic_order": "none"}, "notes_on_the_results": {"notes": ["By Löwdin's projections, Bi's p orbital along the axis of Vzz holds 1.05 electrons, and the two across it 1.01 each on average. These counts move charge from anions to cations, so they compare only between sites with like neighbours, and to about 0.03 electron. In our tests an imbalance of under 0.2 electron followed the gradient poorly.", "The gradient at Pd1 and Pd2 is what is left of large parts that cancel. In our repeats of gradients over 0.3 × 10²¹ V/m² that passed our other checks, our DFT code's and VASP's sizes differed by over a quarter at 3 of 36 sites of Pd and 12 of 55 of Pt.", "At Pd1, Pd2 and Cu, a coarser mesh of k-points may change the gradient by up to a quarter, or by 0.04 × 10²¹ V/m² where it is small."]}, "run_times": {"this_property": ["Our DFT code, r²SCAN single point with electric field gradients (8 atoms, 3,200 k-points, 800 eV cutoff): 33 s on 16 vCPUs (AMD EPYC).", "Our DFT code, r²SCAN single point with electric field gradients (8 atoms, 1,728 k-points, 800 eV cutoff): 82 s on 4 vCPUs (AMD EPYC).", "Our DFT code, r²SCAN single point (8 atoms, 800 k-points): 28 s on 4 vCPUs (AMD EPYC).", "Together these used 16 vCPU-minutes."]}}